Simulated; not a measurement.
{"formula": "Zn2SnSiAs4", "space_group": "I-4", "property": "point defect", "of": {"defect": "Si on Sn's site"}, "method": {"name": "HSE06 supercell at one k-point, with the atoms held where r²SCAN left them after a search in PBEsol, and corrected for its size", "program": "VASP 6.6.1, with our DFT code for the band gap and the permittivities, and pydefect 0.10.1 for the correction", "known_error": "This sort of defect wasn't checked systematically, but donors' levels deeper than 0.1 eV were 0.3 eV from measured ones on average, and anion vacancies' 0.5 eV."}, "notes": ["Charges from +2 to −2 were calculated, in a supercell of 48 atoms whose images lie 10.7 Å apart. There, at one mean-value k-point, away from Γ, VASP relaxed 17 defect structures with PBEsol, and then, with r²SCAN, the best at each charge that the defect held. A relaxation stops, often at its first step in the second functional, once it is predicted to gain under 4 meV more in the first or 8 meV in the second, and that gain is counted. One that runs out of steps may have up to 50 meV left. The size correction (after Kumagai and Oba) uses a static permittivity of 14.0 to 14.2 by axis.", "An electron that might trap itself beside it wasn't sought. Only the nearest neighbours are listed, so longer bonds may be left out."], "structure": {"cell": {"a": 5.733, "c": 11.356}, "sites": [["Zn", "2a", 0, 0, 0], ["Zn", "2c", 0, 0.5, 0.25], ["Sn", "2b", 0, 0, 0.5], ["Si", "2d", 0, 0.5, 0.75], ["As", "8g", 0.2297, 0.2454, 0.8672]], "relaxed_in": "r²SCAN", "starting_structure": "a calculated one from the Open Quantum Materials Database"}, "values": {"host_band_gap_eV": 1.36, "stable_charges": [0], "transition_levels": []}, "ground_state": {"method": "r²SCAN", "program": "our DFT code", "energy_above_hull_meV_per_atom": 7, "magnetic_order": "none"}, "notes_on_the_results": {"notes": ["VASP then ran HSE06 on one of the defect's structures and on the perfect cell, with the atoms held. Those are the states that were stable in r²SCAN or might become so, and the hybrid hasn't tested any other charge. The valence-band top is the perfect cell's highest level, moved by r²SCAN's step from its k-point to the true top, and the gap of 1.4 eV is HSE06's by our DFT code. These values leave out spin–orbit coupling, which narrows the ground state's gap by 0.10 eV.", "The defect is neutral at every Fermi level, with no level found in the gap. No positive state was found to be stable in the gap. No negative state was found to be stable in the gap.", "Counting from the valence-band top, the study from r²SCAN's energies, in the same gap, has no level in the gap.", "At a charge of 0, it has 4 As at 2.40 Å, where Sn had 4 As at 2.61 Å.", "The remaining notes are on the crystal's structure and ground state.", "At its size, the gap in r²SCAN is typically 20 to 40% too narrow, by our tests, and can be under half the real one."]}, "run_times": {"this_property": ["Our DFT code, r²SCAN single point (8 atoms, 4×4×4 k-mesh): 9 s on 4 vCPUs (AMD EPYC).", "Our DFT code, HSE06 single point with band energies (8 atoms, 75 k-points, bands at 3 k-points): 60 s on 16 vCPUs (AMD EPYC).", "Our DFT code, r²SCAN single point with band energies (8 atoms, 5×5×5 k-mesh, bands at 4 k-points): 12 s on 4 vCPUs (AMD EPYC).", "Our DFT code, r²SCAN DFPT Γ-point phonons, permittivity and Born charges with their ground state (8 atoms, 128 k-points, further k-points of its own for the field's response): 63 s on 16 vCPUs (AMD EPYC).", "pydefect, finite-size charge corrections, 16 runs: 2 to 3 s each on 4 vCPUs (AMD EPYC), summing to 33 s.", "Its runs, timed or not, include those on the perfect crystal, and the semilocal search for the defect's structures."]}}